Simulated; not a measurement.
{"formula": "C12H14BiBr5N2", "space_group": "P2_1", "property": "band gap", "method": {"name": "HSE06, without phonons or spin–orbit coupling, but for the values that name the coupling", "program": "dft", "known_error": "In our tests on 56 compounds of Tl, Pb or Bi, HSE06 without spin–orbit coupling missed the measured gap by 0.5 eV on average, and was usually too wide."}, "notes": ["The change that spin–orbit coupling makes to the gap is from HSE06 made self-consistent with it.", "In our tests on 16 gaps under 4 eV, HSE06 with the coupling was 0.2 eV narrower than measured on average, and it can be 1 eV narrower in an ionic crystal.", "Coordinates of k are in the reciprocal axes of the conventional cell."], "structure": {"cell": {"a": 5.815, "b": 16.371, "c": 10.116, "beta": 101.72}, "sites": [["N", "2a", 0.0202, 0.0041, 0.3555], ["N", "2a", 0.0212, 0.0951, 0.8471], ["H", "2a", -0.0164, 0.4715, 0.2052], ["H", "2a", 0.1087, 0.4942, 0.0635], ["H", "2a", 0.206, 0.1021, 0.4583], ["H", "2a", 0.104, 0.6016, 0.5448], ["H", "2a", 0.0018, 0.1286, 0.3086], ["H", "2a", 0.2045, 0.9969, 0.9503], ["H", "2a", 0.1837, 0.4714, 0.5069], ["H", "2a", 0.2488, 0.6191, 0.0525], ["H", "2a", 0.2774, 0.7639, 0.1161], ["H", "2a", 0.1987, 0.3266, 0.569], ["H", "2a", 0.2257, 0.886, 0.1387], ["H", "2a", 0.231, 0.0288, 0.2186], ["H", "2a", 0.2975, 0.2237, 0.6784], ["H", "2a", 0.2979, 0.0793, 0.7497], ["Bi", "2a", 0.4958, 0.2995, 0.2444], ["C", "2a", 0.009, 0.8426, 0.2759], ["C", "2a", 0.0048, 0.2574, 0.7712], ["C", "2a", 0.0337, 0.0086, 0.8855], ["C", "2a", 0.0316, 0.0899, 0.3979], ["C", "2a", 0.1344, 0.6454, 0.1134], ["C", "2a", 0.0956, 0.449, 0.5843], ["C", "2a", 0.1461, 0.7266, 0.1495], ["C", "2a", 0.1035, 0.3681, 0.6218], ["C", "2a", 0.1337, 0.9011, 0.2183], ["C", "2a", 0.1375, 0.9809, 0.2599], ["C", "2a", 0.1706, 0.204, 0.7367], ["C", "2a", 0.1756, 0.1237, 0.7755], ["Br", "2a", 0.0034, 0.2977, 0.2357], ["Br", "2a", 0.4263, 0.7228, 0.4993], ["Br", "2a", 0.4251, 0.3791, 0.9902], ["Br", "2a", 0.4722, 0.9574, 0.6313], ["Br", "2a", 0.4706, 0.1417, 0.1224]], "relaxed_in": "r²SCAN+rVV10", "starting_structure": "a measured one from the Crystallography Open Database"}, "values": {"band_gap_eV": 2.27, "gap_type": "direct", "valence_top_at": "zone-boundary point k = (0.5, 0, 0)", "conduction_bottom_at": "zone-boundary point k = (0.5, 0, 0)", "least_direct_gap_eV": 2.27, "band_gap_with_spin_orbit_eV": 1.83, "least_direct_gap_with_spin_orbit_eV": 1.83}, "ground_state": {"method": "r²SCAN+rVV10", "program": "dft", "energy_above_hull_meV_per_atom": 163, "band_gap_eV": 1.74, "band_gap_with_spin_orbit_eV": 1.53, "magnetic_order": "none"}, "notes_on_the_results": {"notes": ["The conduction bands are as low at the zone-boundary point k = (0.5, 0.5, −0.5), to within 0.01 eV."]}, "run_times": {"this_property": ["HSE06 single point with band energies, 2 runs (68 atoms, 6 k-points): 36 s (bands at 6 k-points) and 40 s (bands at 3 k-points) on 32 vCPUs (AMD EPYC).", "HSE06+SOC single point with band energies (68 atoms, 6 k-points, bands at 3 k-points): 4.7 min on 32 vCPUs (AMD EPYC).", "Together these used 3.2 vCPU-hours."]}}